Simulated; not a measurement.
{"formula": "La6AuN", "space_group": "R-3", "property": "electric field gradients and quadrupole couplings", "method": {"name": "r²SCAN", "program": "dft", "known_error": "These runs use the DFT code's usual PAW data, as the ground state did."}, "notes": ["The gradients are for atoms at rest. Vzz is the tensor's principal value of largest size. A coupling is the size of eQVzz/h, for the isotope's tabulated quadrupole moment Q (Stone, IAEA, INDC(NDS)-0833, 2021).", "Spin–orbit coupling is left out, which can move the gradients at and beside Au. In our tests it moved some heavy elements' by next to nothing, and Bi's in Bi₂Se₃ by over half.", "The gradients are those of the magnetic state, whose order, uneven filling of the orbitals or slight distortion can give a site a gradient or an asymmetry that the structure's symmetry forbids. Where it makes a site's atoms differ, the largest is given. An NQR line leaves out the hyperfine field of that order, which would split it."], "caution": "Some of these results are doubtful; see the notes after them.", "values": {"sites": {"La": {"Vzz_1e21_V_per_m2": -18.8, "asymmetry": 0.22, "isotope": "139La", "quadrupole_coupling_size_MHz": 93.6, "highest_NQR_line_MHz": 20.0}, "Au": {"Vzz_1e21_V_per_m2": 11.2, "asymmetry": 0.0, "Vzz_axis": "along c", "isotope": "197Au", "quadrupole_coupling_size_MHz": 148, "highest_NQR_line_MHz": 74.1}, "N": {"Vzz_1e21_V_per_m2": 0.2, "asymmetry": 0.0, "isotope": "14N", "quadrupole_coupling_size_MHz": 0.097, "highest_NQR_line_MHz": 0.073}}}, "structure": {"cell": {"a": 6.827, "c": 19.518}, "sites": [["La", "18f", 0.016, 0.366, 0.0925], ["Au", "3a", 0, 0, 0], ["N", "3b", 0, 0, 0.5]], "relaxed_in": "r²SCAN", "starting_structure": "a calculated one from the Alexandria database"}, "ground_state": {"method": "r²SCAN", "program": "dft", "energy_above_hull_meV_per_atom": null, "magnetic_order": "ferromagnetic"}, "notes_on_the_results": {"notes": ["By Löwdin's projections in the DFT code, Au's d orbitals hold 9.53 electrons, and dxy + dx²−y² − (dxz + dyz)/2 − dz² is 0.00, with z along the axis of Vzz. These counts move charge from anions to cations, so they compare only between sites with like neighbours, and to about 0.03 electron. A positive imbalance makes Vzz more positive, but uneven p orbitals, which aren't counted, often outweigh it.", "The gradient at Au is less sure than the known error says. Those of linear gold(I) were 11 to 38% too small, and those of square-planar gold(III) up to 1.9 mm/s off, most of all where the measured one is near zero.", "At La and N, a coarser mesh of k-points may change the gradient by up to a quarter, or by 0.04 × 10²¹ V/m² where it is small.", "The remaining notes are on the crystal's structure and ground state.", "DFT often gives a metal weak moments that the real one lacks, so this one's may not be real.", "We don't give the energy above the hull, which is in doubt."]}, "run_times": {"this_property": ["r²SCAN single point with electric field gradients (8 atoms, 12×12×12 k-mesh, spin-polarised): 2.1 min on 16 vCPUs (Intel Xeon).", "r²SCAN single point with electric field gradients on a coarser k-mesh as a check (8 atoms, 800 k-points, spin-polarised): 3.0 min on 16 vCPUs (Intel Xeon).", "r²SCAN single point, 2 runs (8 atoms, 432 k-points, spin-polarised): 31 to 67 s each on 16 vCPUs.", "Together these used 1.8 vCPU-hours."]}}